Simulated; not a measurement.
{"formula": "KNaWS4", "space_group": "P2_1/m", "property": "spin–orbit splittings at the band edges", "method": {"name": "r²SCAN with spin–orbit coupling", "program": "dft", "known_error": "In our tests on 11 semiconductors with no atom heavier than tellurium, r²SCAN's split-off energies were typically 5% under the measured ones (in Carrier and Wei, arXiv:cond-mat/0403409), while its gaps are usually too narrow, and its spin splittings have had only one test against measurement (Sakano et al., arXiv:1205.3005)."}, "notes": ["The bands, and so the gap, were made self-consistent with spin–orbit coupling, with no atom moved.", "The crystal has an inversion, which with time reversal keeps every level twofold, so no band's spins are split.", "Coordinates of k are in the reciprocal axes of the conventional cell.", "The remaining notes are on the crystal's structure and ground state.", "The gap in r²SCAN+rVV10 is typically 20 to 30% too narrow, by our tests."], "structure": {"cell": {"a": 6.61, "b": 6.852, "c": 8.544, "beta": 107.89}, "sites": [["K", "2e", 0.2254, 0.25, 0.4304], ["Na", "2e", 0.2706, 0.25, 0.9517], ["W", "2e", 0.7109, 0.25, 0.8121], ["S", "2e", 0.9012, 0.25, 0.0705], ["S", "2e", 0.9104, 0.25, 0.6478], ["S", "4f", 0.5014, 0.0042, 0.2377]], "relaxed_in": "r²SCAN+rVV10", "starting_structure": "a calculated one from the Alexandria database"}, "values": {"r²SCAN_gap_without_the_coupling_eV": 1.99, "r²SCAN_gap_with_the_coupling_eV": 1.99, "valence_top_at": "near k = (0.33, 0, −0.25)", "conduction_bottom_at": "Γ", "valence_spin_splitting_meV": 0, "valence_spin_splitting_coefficient_α_eV_Å": 0, "conduction_spin_splitting_meV": 0, "conduction_spin_splitting_coefficient_α_eV_Å": 0}, "ground_state": {"method": "r²SCAN+rVV10", "program": "dft", "energy_above_hull_meV_per_atom": 0, "magnetic_order": "none"}, "notes_on_the_results": {"notes": ["Without the coupling, neither edge is a threefold level that lies clear of the other bands, so no split-off energy is given."]}, "run_times": {"this_property": ["r²SCAN single point (14 atoms, 24 k-points): 7 s on 4 vCPUs (Intel Xeon).", "r²SCAN single point (14 atoms, 120 k-points): 10 s on 16 vCPUs (Intel Xeon).", "r²SCAN single point with band energies (14 atoms, 24 k-points, bands at 85 k-points): 16 s on 16 vCPUs (Intel Xeon).", "r²SCAN single point with band energies, 2 runs (14 atoms, 24 k-points): 14 s (bands at 10 k-points) and 17 s (bands at 25 k-points) on 4 vCPUs (Intel Xeon).", "r²SCAN+SOC single point with band energies (14 atoms, 24 k-points, with a search for the band edges over many further k-points): 18 s on 16 vCPUs (Intel Xeon).", "Together these used 14 vCPU-minutes."]}}